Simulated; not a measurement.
{"formula": "La2Ni3Zn2", "space_group": "C2/m", "property": "optical response and colour of a metal", "method": {"name": "r²SCAN", "program": "dft", "known_error": "In our tests on 21 metals, its reflectance near 633 nm missed the measured one by 4 percentage points in the median, but by 19 to 28 in copper, TiN and AuAl₂, and in an earlier test by 38 in VN."}, "notes": ["The spectrum is that of independent particles, without local fields or spin–orbit coupling. The free electrons' damping isn't calculated, but taken as 0.1 eV. The transitions between bands are smeared by 0.1 eV, and their lifetimes, which would smooth peaks and dips, are left out.", "A reflectance is a flat surface's at normal incidence, and the colour is that of its mirror reflection in daylight. They and ε are means over polarisations. The film is free-standing and has that mean ε, and the sunlight is AM1.5G. The sphere is far smaller than the wavelength, and a value for a range is a mean over photon energy.", "r²SCAN misplaces the f levels of La, so the transitions from or to them are unreliable.", "The lowest plasmon is taken as the first energy at which ε₁ rises through zero with an ε₂ under 2, or under 5 if that zero is sharp. The strongest peak of energy loss can lie far higher. Over 8 eV ε₁ often grazes zero, so the plasmon can be many eV wide, and another zero could have counted. Its energy hasn't been tested against measurement."], "structure": {"cell": {"a": 11.139, "b": 4.135, "c": 7.548, "beta": 126.87}, "sites": [["La", "4i", 0.2941, 0, 0.2949], ["Ni", "2a", 0, 0, 0], ["Ni", "4i", 0.0098, 0, 0.3431], ["Zn", "4i", 0.4837, 0, 0.8214]], "relaxed_in": "r²SCAN", "starting_structure": "a calculated one from the Alexandria database"}, "values": {"unscreened_plasma_energy_of_free_electrons_eV": 3.56, "least_unscreened_plasma_energy_over_polarisations_eV": 2.51, "polarisation_of_plasmon_and_onset": "in the direction in which the crystal conducts best", "lowest_plasmon_eV": 11.76, "interband_onset_eV": null, "reflectance_percent": {"450 nm": 51, "550 nm": 53, "633 nm": 53, "650 nm": 53}, "permittivity_at_633_nm": {"ε1": -1.4, "ε2": 17}, "interband_ε2": {"0.5 eV": 56, "0.75 eV": 35, "1 eV": 38, "1.25 eV": 32, "1.5 eV": 20, "2 eV": 17, "3 eV": 12, "5 eV": 5.4}, "plasmonic_quality_−ε1/ε2_at_633_nm": 0.08, "colour_CIELAB": {"L*": 78, "a*": 0, "b*": 1, "C*": 1}, "sunlight_absorbed_by_an_opaque_piece_percent": 42, "daylight_through_a_10_nm_film_percent": 27, "width_of_hyperbolic_range_eV": 0.0, "absorption_of_a_small_sphere_in_water_um2_per_um3": {"400 to 700 nm": 17, "700 to 1350 nm": 5.7}, "mean_interband_ε2_from_800_to_2500_nm": 35}, "ground_state": {"method": "r²SCAN", "program": "dft", "energy_above_hull_meV_per_atom": 43, "magnetic_order": "none"}, "notes_on_the_results": {"notes": ["The free electrons' plasma energy is 3.56 eV (4.8 along b, 3.0 nearly perpendicular to the bc plane and 2.5 at 8° from c). The plasmon is given for light polarised in the direction in which the crystal conducts best. With the transitions between bands, the lowest plasmon lies at 11.76 eV, where that polarisation's ε₁ rises through zero and ε₂, with the free electrons' part, is 0.82.", "For light polarised in the direction in which the crystal conducts best, the ε₂ of the transitions between bands is already over 1 at 0.3 eV, the lowest energy that is looked at, so no onset is given. A clear window, in which it stays under 1 just above the plasmon, is looked for only where the plasmon lies under 5 eV.", "At 633 nm, by axis, ε is −5.9 + 16i along b, −1.5 + 20i at 6° from c and 3.2 + 14i nearly perpendicular to the bc plane. Depending on the polarisation, the reflectance runs from 45 to 59%, a contrast of 14 points.", "The absorption of a small sphere of it in water has no strong, clear peak between 0.5 and 5 eV, but rises to 89 μm² per μm³ by 5 eV. The sphere's plasmon needs ε₁ near −3.5 and a small ε₂.", "From 1.51 eV to 3.61 eV, ε₁ is negative for one polarisation and positive for another, and that is the widest of several such stretches. But to count as hyperbolic it has to be larger in size than ε₂ in both, and no such range is 0.05 eV wide. Within that stretch it comes nearest at 2.80 eV, where ε is −5.0 + 12i at 7° from c and 4.0 + 13i nearly perpendicular to the bc plane."]}, "run_times": {"this_property": ["r²SCAN single point with independent-particle optics (7 atoms, 450 k-points, 132 bands, k·p interpolation between the k-points): 2.7 min on 4 vCPUs (AMD EPYC)."]}}